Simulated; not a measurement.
{"formula": "CuCrZrS4", "space_group": "Cm", "property": "phonon spectrum", "method": {"name": "harmonic phonons by finite displacements in r²SCAN", "program": "The DFT code for the forces and phonopy 4.13 for the interpolation, with our own scripts for the force constants and sums", "known_error": "In our tests of r²SCAN on magnetic insulators, mostly with a U, the highest optical frequency at Γ, without any longitudinal shift, was typically 1% from the measured one and at worst 35% (17 crystals), and the entropy, which lacks the spins' part, up to 22% too low (4)."}, "notes": ["The force constants are from frozen waves at 6 distinct wavevectors, on a superlattice that is at least 7 Å across.", "The LO–TO splitting is from Born charges and ε∞ found by perturbation theory with PBEsol+U, on the crystal as relaxed in PBEsol+U, with a U of 2.8 eV on Cr, so the longitudinal modes and the highest frequency are less sure than the rest.", "The optical frequencies at Γ are without the shift of the longitudinal modes.", "On a superlattice under 10 Å across the displacements may be off by 5% or more, since it has few of the long waves on which they rest.", "The sums over the modes are given whether or not the crystal survives to each temperature, and leave out anharmonicity, thermal expansion and the spins' part.", "An instability between the calculated wavevectors could be missed, as could a weak one to a uniform strain.", "The Debye temperature is that of a Debye spectrum with the same mean frequency, and can lie far from the usual one, which rests on the sound waves.", "The dispersion's lines are in the reciprocal axes of the conventional cell, and run from Γ up to the wave that doubles the primitive cell. A point with * is interpolated, which is least sure for the lowest branches, and can make a real mode imaginary. At ζ = 0 the longitudinal modes have their shift for that direction. On a superlattice under 10 Å across, a low mode with * can be off by half or more, as one was in our test of HfVGe.", "Wavevectors q are in the reciprocal axes of the conventional cell.", "The remaining notes are on the crystal's structure and ground state.", "r²SCAN can choose the wrong magnetic order, or give one to a crystal that really has none."], "caution": "The crystal's structure or ground state is in some doubt; see the notes after the results.", "values": {"has_imaginary_modes": false, "highest_frequency_cm-1": 396, "optical_frequencies_at_gamma_cm-1": [69, 97, 100, 121, 125, 191, 195, 226, 232, 258, 264, 269, 277, 290, 304, 336, 370, 387], "highest_longitudinal_frequency_at_gamma_cm-1": 388, "frequencies_at_zone_boundary_cm-1": {"q = (1, 0, 0)": [35, 36, 68, 82, 101, 104, 127, 145, 167, 195, 227, 233, 257, 264, 268, 278, 279, 308, 336, 371, 396], "q = (1, 0, 1/2)": [42, 60, 67, 107, 109, 112, 134, 138, 183, 186, 229, 234, 253, 261, 273, 280, 284, 331, 340, 364, 388], "q = (0, 0, 1/2)": [52, 60, 61, 76, 106, 106, 135, 142, 186, 190, 231, 232, 259, 260, 279, 279, 290, 331, 342, 374, 387], "q = (1/2, 1/2, 0)": [63, 82, 88, 111, 141, 150, 178, 184, 190, 221, 230, 260, 273, 277, 284, 289, 313, 321, 337, 342, 375], "q = (1/2, 1/2, 1/2)": [68, 78, 83, 106, 126, 138, 168, 180, 188, 223, 229, 256, 261, 275, 287, 293, 306, 323, 340, 347, 378]}, "dispersion_cm-1": {"(ζ, 0, 0)": {"ζ = 0": [0, 0, 0, 69, 97, 100, 121, 128, 193, 195, 226, 232, 258, 266, 270, 277, 290, 305, 338, 372, 388], "ζ = 1/4*": [13, 14, 35, 69, 97, 100, 121, 129, 191, 195, 226, 232, 257, 266, 269, 277, 288, 305, 338, 372, 389], "ζ = 1/2*": [24, 25, 64, 69, 98, 101, 123, 131, 184, 195, 227, 233, 257, 266, 268, 278, 284, 306, 337, 372, 392], "ζ = 3/4*": [32, 33, 69, 79, 101, 102, 126, 137, 175, 195, 227, 233, 257, 264, 268, 278, 280, 307, 336, 371, 395], "ζ = 1": [35, 36, 68, 82, 101, 104, 127, 145, 167, 195, 227, 233, 257, 264, 268, 278, 279, 308, 336, 371, 396]}, "(0, ζ, 0)": {"ζ = 0": [0, 0, 0, 73, 97, 115, 121, 125, 191, 224, 226, 246, 264, 265, 269, 290, 304, 309, 335, 370, 387], "ζ = 1/4*": [53, 62, 80, 106, 117, 132, 149, 167, 189, 217, 241, 249, 268, 273, 275, 284, 308, 319, 328, 355, 380], "ζ = 1/2*": [63, 82, 88, 110, 143, 150, 177, 184, 190, 220, 230, 261, 273, 277, 284, 290, 313, 320, 337, 342, 375], "ζ = 3/4*": [61, 72, 99, 104, 128, 141, 153, 160, 180, 217, 241, 252, 261, 269, 280, 283, 297, 317, 323, 356, 384], "ζ = 1": [35, 36, 68, 82, 101, 104, 127, 145, 167, 195, 227, 233, 257, 264, 268, 278, 279, 308, 336, 371, 396]}, "(0, 0, ζ)": {"ζ = 0": [0, 0, 0, 69, 98, 100, 122, 159, 193, 195, 226, 232, 258, 268, 277, 282, 290, 331, 346, 370, 388], "ζ = 1/8*": [15, 21, 38, 69, 98, 100, 120, 159, 193, 194, 226, 232, 258, 266, 277, 282, 291, 331, 345, 371, 387], "ζ = 1/4*": [30, 40, 68, 68, 101, 102, 116, 158, 191, 192, 228, 232, 258, 263, 278, 281, 291, 331, 344, 373, 387], "ζ = 3/8*": [45, 53, 65, 78, 104, 107, 120, 152, 188, 191, 231, 231, 258, 261, 278, 280, 291, 331, 343, 374, 387], "ζ = 1/2": [52, 60, 61, 76, 106, 106, 135, 142, 186, 190, 231, 232, 259, 260, 279, 279, 290, 331, 342, 374, 387]}}, "density_of_states": {"bin_width_cm-1": 20, "percent_of_modes": [0, 1, 3, 8, 5, 7, 7, 4, 4, 6, 3, 7, 5, 11, 9, 5, 7, 3, 4, 3]}, "mean_frequency_cm-1": 216, "mean_frequency_by_element_cm-1": {"Cu": 120, "Cr": 211, "Zr": 147, "S": 259}, "debye_temperature_of_the_mean_frequency_K": 414, "widest_gap_cm-1": 0, "zero_point_energy_meV_per_atom": 40.2, "vibrational_free_energy_meV_per_atom": {"50 K": 40, "100 K": 37, "200 K": 22, "298 K": -3, "600 K": -121, "1000 K": -336}, "vibrational_entropy_J_per_K_mol_atoms": {"50 K": 2.6, "100 K": 8.5, "200 K": 20.0, "298 K": 28.5, "600 K": 45.0, "1000 K": 57.6}, "isochoric_heat_capacity_J_per_K_mol_atoms": {"50 K": 5.2, "100 K": 12.5, "200 K": 20.0, "298 K": 22.5, "600 K": 24.3, "1000 K": 24.7}, "isochoric_specific_heat_at_298_K_J_per_g_K": 0.47, "mean_on_site_force_constant_N_per_m": {"Cu": 72, "Cr": 155, "Zr": 159, "S": 139}, "rms_displacement_along_one_axis_at_298_K_Å": {"Cu": 0.124, "Cr": 0.082, "Zr": 0.098, "S": 0.088}, "rms_displacement_along_one_axis_at_0_K_Å": {"Cu": 0.053, "Cr": 0.043, "Zr": 0.042, "S": 0.049}, "rms_displacement_by_axis_at_298_K_Å": {"Cu": {"a": 0.084, "b": 0.144, "c": 0.135}, "Cr": {"a": 0.08, "b": 0.081, "c": 0.084}, "Zr": {"a": 0.112, "b": 0.08, "c": 0.098}, "S": {"a": 0.088, "b": 0.084, "c": 0.09}}}, "structure": {"cell": {"a": 12.549, "b": 3.599, "c": 6.189, "beta": 98.67}, "sites": [["Cu", "2a", 0, 0, 0], ["Cr", "2a", 0.2179, 0, 0.0656], ["Zr", "2a", 0.712, 0, 0.5578], ["S", "2a", 0.0973, 0, 0.7097], ["S", "2a", 0.3265, 0, 0.4224], ["S", "2a", 0.5959, 0, 0.1819], ["S", "2a", 0.8229, 0, 0.9479]], "relaxed_in": "r²SCAN", "starting_structure": "a calculated one from the Alexandria database"}, "ground_state": {"method": "r²SCAN", "program": "dft", "energy_above_hull_meV_per_atom": 52, "magnetic_order": "antiferromagnetic"}, "notes_on_the_results": {"notes": ["The zone's boundary is listed only where a wave doubles the cell. The softest mode there has 37% of its kinetic energy on S, 30% on Zr, 17% on Cu and 16% on Cr, and moves the atoms mostly along c.", "The spectrum has no gap wider than 6 cm⁻¹.", "The forces are those of its calculated antiferromagnetic order at 0 K.", "The remaining notes are on the crystal's structure and ground state.", "The crystal lies 52 meV per atom above another structure of this formula, one from the Materials Project in space group Imma.", "Without a U, the gap in r²SCAN of a compound with moments on an open d shell can be several times too narrow."]}, "run_times": {"this_property": ["r²SCAN single point, 113 runs (spin-polarised): from 24 s (14 atoms, 240 k-points) to 2.4 min (28 atoms, 120 k-points) on 16 vCPUs, summing to 2.2 h.", "PBEsol+U single point, 7 runs (14 atoms, spin-polarised): from 8 s to 15 s (both of those: 24 k-points, light settings) on 4 vCPUs (AMD EPYC), summing to 83 s.", "PBEsol+U single point, 2 runs (14 atoms, spin-polarised): 15 s (144 k-points) and 23 s (192 k-points) on 16 vCPUs (Intel Xeon).", "PBEsol+U relaxation (14 atoms, 80 k-points, spin-polarised, 7 steps): 33 s on 16 vCPUs (AMD EPYC).", "PBEsol+U search for the lowest filling of the orbitals (14 atoms, 15 k-points, spin-polarised, light settings): 12 s on 4 vCPUs (AMD EPYC).", "PBEsol+U single point with band energies, 3 runs (14 atoms, 144 k-points, spin-polarised): from 18 s (bands at 11 k-points) to 60 s (bands at 156 k-points) on 16 vCPUs (Intel Xeon), summing to 1.7 min.", "PBEsol+U DFPT permittivity and Born charges with their ground state (14 atoms, 144 k-points, 972-point k-mesh for the density and further k-points of its own for the field's response, spin-polarised): 5.6 min on 32 vCPUs (Intel Xeon).", "phonopy, phonon spectrum and thermal properties from given force constants (7 atoms): 2 s on 4 vCPUs (AMD EPYC).", "phonopy, phonon density of states from given force constants (7 atoms): 1 s on 4 vCPUs (AMD EPYC).", "phonopy, phonon dispersion from given force constants (7 atoms): 1 s on 4 vCPUs (AMD EPYC).", "Together these used 38 vCPU-hours."]}}